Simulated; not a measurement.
{"formula": "NaClO3", "space_group": "P2_13", "property": "the elastic constants, and the bulk, shear and Young's moduli", "method": {"name": "small strains, starting from the crystal as relaxed in revPBE", "program": "our DFT code", "run_in": "revPBE", "as_run": ["Our DFT code strained the relaxed crystal, in revPBE."], "in_general": "The cell is strained slightly along each independent direction, its atoms are relaxed, and the elastic constants are read from the stresses, in the ground state's own method and magnetic order. The moduli are Hill's means for a dense polycrystal at 0 K. They say how a perfect crystal gives at first, and nothing of when it yields or breaks. Our DFT code, VASP or ABINIT gives the forces and stresses, and our own scripts fit the constants to them. Outside our DFT code they also relax the atoms, and they correct VASP's stress for its cutoff."}, "notes": ["Our DFT code strained the relaxed crystal, in revPBE."], "structure": {"cell": {"a": 6.906}, "sites": [["Na", "4a", 0.0649, 0.0649, 0.0649], ["Cl", "4a", 0.4232, 0.4232, 0.4232], ["O", "12b", 0.0018, 0.188, 0.4041]], "relaxed_in": "revPBE", "starting_structure": "a measured one from the Crystallography Open Database"}, "values": {"bulk_modulus_in_GPa": 17, "shear_modulus_in_GPa": 10, "Young's_modulus_in_GPa": 24}, "notes_on_the_results": {"notes": ["Elastic constants in GPa (atoms relaxed under strains of about 1%): C₁₁ = 29.9, C₁₂ = 10.1, C₄₄ = 9.4.", "A polycrystal, by Hill's mean: bulk modulus 16.7 GPa, shear modulus 9.6 GPa, Young's modulus 24.2 GPa, Poisson's ratio 0.26."]}, "run_times": {"this_calculation": ["Our DFT code, revPBE relaxation in a fixed cell for the elastic constants, 2 runs (20 atoms, 54 k-points): 26 s (10 steps) and 28 s (8 steps) on 16 vCPUs (AMD EPYC).", "Our DFT code, revPBE relaxation in a fixed cell for the elastic constants (20 atoms, 54 k-points, 3 steps): 11 s on 4 vCPUs (AMD EPYC).", "Together these used 15 vCPU-minutes."]}}